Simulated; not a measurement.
{"formula": "CaVF5", "space_group": "P2_1/c", "property": "Bader charges", "method": {"name": "r²SCAN+U (U = 1 eV on V), with Bader's analysis of the density", "program": "our DFT code", "known_error": "In our tests on over 100 crystals, our DFT code's and VASP's mean charges of an element differed by 0.01 e in the median, and by about 0.3 e at most, in perchlorates, where our DFT code's match a calculation with all the electrons."}, "notes": ["A Bader charge is not an oxidation state: in a salt it's usually smaller, and in an alloy it also counts how the atoms share the space.", "Our own script averages the atoms' charges, and gives any maximum of the density on a bond between two like atoms of a non-metal or metalloid to those atoms.", "The remaining notes are on the crystal's structure and ground state.", "In our tests on five chlorides and bromides, the gap in r²SCAN with a U was up to 1.5 eV too narrow. We have tested no fluoride, whose gap may be several eV too narrow.", "r²SCAN+U can choose the wrong magnetic order, or give one to a crystal that really has none."], "structure": {"cell": {"a": 5.447, "b": 10.133, "c": 7.644, "beta": 110.15}, "sites": [["Ca", "4e", 0.0357, 0.0208, 0.2569], ["V", "4e", 0.3892, 0.2467, 0.5995], ["F", "4e", 0.0984, 0.1219, 0.5562], ["F", "4e", 0.1395, 0.1128, 0.0002], ["F", "4e", 0.3258, 0.6396, 0.3627], ["F", "4e", 0.3553, 0.1934, 0.3403], ["F", "4e", 0.389, 0.6023, 0.803]], "relaxed_in": "r²SCAN+U (U = 1 eV on V)", "starting_structure": "a calculated one from the Alexandria database"}, "values": {"mean_charges_e": {"Ca": 1.72, "V": 2.13, "F": -0.77}, "mean_basin_volumes_Å3": {"Ca": 11.8, "V": 7.8, "F": 15.8}}, "ground_state": {"method": "r²SCAN+U", "program": "our DFT code", "energy_above_hull_meV_per_atom": 0, "magnetic_order": "antiferromagnetic"}, "run_times": {"this_property": ["Our DFT code, r²SCAN+U single point with Bader charges (28 atoms, 108 k-points, spin-polarised): 76 s on 16 vCPUs (AMD EPYC)."]}}